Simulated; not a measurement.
{"formula": "BiTeI", "space_group": "P3m1", "property": "effective masses", "method": {"name": "r²SCAN+rVV10 without spin–orbit coupling or phonons, as the bare bands' conductivity masses, averaged over each edge's carriers at 300 K", "program": "The DFT code and BoltzTraP2 26.3.1", "known_error": "In our tests on two lead chalcogenides, of whose gaps spin–orbit coupling takes much, masses without it were about four times the measured ones or more."}, "notes": ["A carrier's mass is the harmonic mean over directions.", "The distance to the next band is the least at one k-point, among the states within 0.1 eV of the edge.", "Coordinates of k are in the reciprocal axes of the conventional cell.", "The remaining notes are on the crystal's structure and ground state.", "The ground state's two gaps alone don't show whether spin–orbit coupling has inverted the bands.", "Without spin–orbit coupling, the gap in r²SCAN+rVV10 of a compound of Pb, Bi or Po can be far wider than the real one, as it is in PbTe and Bi₂Te₃.", "With spin–orbit coupling a gap in r²SCAN+rVV10 is usually too narrow, unless the bands are inverted, so it needn't be nearer the real one than the gap without."], "caution": "Some of these results are doubtful; see the notes after them.", "structure": {"cell": {"a": 4.357, "c": 7.012}, "sites": [["Bi", "1a", 0, 0, 0], ["Te", "1b", "1/3", "2/3", 0.2426], ["I", "1c", "2/3", "1/3", 0.7005]], "relaxed_in": "r²SCAN+rVV10", "starting_structure": "a calculated one from the Materials Project"}, "values": {"electron_mass_mₑ": 0.37, "electron_masses_by_direction_mₑ": {"in the ab plane": 0.29, "along c": 0.96}, "electron_density_of_states_mass_mₑ": 0.4, "effective_density_of_conduction_states_at_300_K_per_cm3": 6.4e+18, "conduction_bottom_at": "A", "distance_to_the_next_conduction_band_eV": 0.48, "hole_mass_mₑ": 0.8, "hole_masses_by_direction_mₑ": {"in the ab plane": 0.75, "along c": 0.89}, "hole_density_of_states_mass_mₑ": 2.2, "effective_density_of_valence_states_at_300_K_per_cm3": 7.9e+19, "valence_top_at": "near k = (0.04, 0.02, 0.49)", "distance_to_the_next_valence_band_eV": 0.65}, "ground_state": {"method": "r²SCAN+rVV10", "program": "dft", "energy_above_hull_meV_per_atom": 0, "magnetic_order": "none"}, "notes_on_the_results": {"notes": ["Spin–orbit coupling, which is left out, takes much of HSE06's gap, so the real masses may be far from these, and even several times lighter.", "Spin–orbit coupling may invert these bands, which would make these masses false."]}, "run_times": {"this_property": ["r²SCAN+rVV10 single point with band energies, 7 runs (3 atoms, 108 k-points): from 7 s (bands at 1 k-point) to 37 s (bands at 260 k-points) on 4 vCPUs, summing to 2.4 min.", "BoltzTraP2, band interpolation and Boltzmann transport (3 atoms, 2 bands, 761 irreducible k-points): 29 s on 4 vCPUs (Intel Xeon).", "Together these used 12 vCPU-minutes."]}}